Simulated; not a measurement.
{"formula": "C40H16Br2N8O2", "space_group": "C2", "property": "Bader charges", "method": {"name": "r²SCAN+rVV10, with Bader's analysis of the density", "program": "our DFT code", "known_error": "In our tests on over 100 crystals, our DFT code's and VASP's mean charges of an element differed by 0.01 e in the median, and by about 0.3 e at most, in perchlorates, where our DFT code's match a calculation with all the electrons."}, "notes": ["Sites are numbered by element in the order of the structure's list, and are given only where an element's atoms differ by 0.05 e or more.", "A Bader charge is not an oxidation state: in a salt it's usually smaller, and in an alloy it also counts how the atoms share the space.", "Our own script averages the atoms' charges, and gives any maximum of the density on a bond between two like atoms of a non-metal or metalloid to those atoms."], "caution": "The crystal's structure or ground state is in some doubt; see the notes after the results.", "structure": {"cell": {"a": 26.279, "b": 7.173, "c": 8.774, "beta": 100.85}, "sites": [["C", "4c", 0.0285, 0, 0.0074], ["C", "4c", 0.0417, 0.8378, 0.2622], ["C", "4c", 0.0509, 0.0845, 0.8934], ["C", "4c", 0.0615, 0.9215, 0.1389], ["C", "4c", 0.0739, 0.7793, 0.3949], ["C", "4c", 0.0873, 0.2886, 0.4325], ["C", "4c", 0.0904, 0.4132, 0.1767], ["C", "4c", 0.0929, 0.5453, 0.9235], ["C", "4c", 0.1051, 0.0782, 0.8996], ["C", "4c", 0.116, 0.3448, 0.3188], ["C", "4c", 0.1165, 0.9295, 0.1511], ["C", "4c", 0.1192, 0.4793, 0.0701], ["C", "4c", 0.1279, 0.7985, 0.4077], ["C", "4c", 0.1371, 0.0032, 0.026], ["C", "4c", 0.1494, 0.8674, 0.2885], ["C", "4c", 0.1707, 0.3381, 0.3549], ["C", "4c", 0.1739, 0.4772, 0.1076], ["C", "4c", 0.1959, 0.2659, 0.5007], ["C", "4c", 0.1993, 0.4046, 0.2487], ["C", "4c", 0.204, 0.5516, 0.0036], ["H", "4c", 0.0003, 0.821, 0.2522], ["H", "4c", 0.0373, 0.2093, 0.6948], ["H", "4c", 0.0485, 0.414, 0.1505], ["H", "4c", 0.0585, 0.7192, 0.4901], ["H", "4c", 0.121, 0.1382, 0.8051], ["H", "4c", 0.1787, 0.0041, 0.0329], ["H", "4c", 0.1911, 0.8761, 0.2978], ["H", "4c", 0.2411, 0.4035, 0.2761], ["O", "4c", 0.0193, 0.1765, 0.7794], ["N", "4c", 0.0655, 0.2484, 0.5299], ["N", "4c", 0.0709, 0.594, 0.8035], ["N", "4c", 0.2154, 0.2069, 0.6201], ["N", "4c", 0.2292, 0.6146, 0.9217], ["Br", "4c", 0.1704, 0.7211, 0.5961]], "relaxed_in": "r²SCAN+rVV10", "starting_structure": "a measured one from the Crystallography Open Database"}, "values": {"mean_charges_e": {"C": 0.24, "H": 0.17, "O": -1.22, "N": -1.23, "Br": -0.07}, "charges_of_unlike_sites_e": {"C1": 0.02, "C2": -0.02, "C3": 0.56, "C4": -0.01, "C5": -0.01, "C6": 0.99, "C7": 0.07, "C8": 0.95, "C9": -0.04, "C10": 0.14, "C11": -0.03, "C12": 0.13, "C13": -0.14, "C14": -0.04, "C15": -0.01, "C16": 0.13, "C17": 0.13, "C18": 0.96, "C19": 0.08, "C20": 0.96, "H1": 0.09, "H2": 0.64, "H3": 0.15, "H4": 0.09, "H5": 0.07, "H6": 0.08, "H7": 0.08, "H8": 0.17}, "mean_basin_volumes_Å3": {"C": 9.8, "H": 5.9, "O": 16.1, "N": 23.2, "Br": 35.4}}, "ground_state": {"method": "r²SCAN+rVV10", "program": "our DFT code", "energy_above_hull_meV_per_atom": 369, "magnetic_order": "none"}, "notes_on_the_results": {"notes": ["The basins leave out 4% of the cell, where the density is under 0.001 electrons per bohr³.", "The remaining notes are on the crystal's structure and ground state.", "In our tests on crystals of molecules, so narrow a gap in r²SCAN+rVV10 was typically 25 to 40% narrower than HSE06's, which may itself be too narrow."]}, "run_times": {"this_property": ["Our DFT code, r²SCAN+rVV10 single point with Bader charges (68 atoms, 64 k-points): 2.2 min on 16 vCPUs (Intel Xeon)."]}}